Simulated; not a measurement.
{"formula": "RbK2PaF8", "space_group": "I-4m2", "property": "refractive index and optical absorption", "method": {"name": "r²SCAN by independent particles, moved to HSE06's gap, without excitons, local fields, phonons or spin–orbit coupling", "program": "dft", "known_error": "In our tests on 54 crystals with direct gaps over 1.2 eV, it missed the refractive index measured below the gap by 3% on average, while Abbe numbers were about a quarter too high, and absorption near the edge was often only half the measured."}, "notes": ["If p, d or f levels of Pa form a band edge, spin–orbit coupling mixes them, which can brighten a weak or forbidden transition, though not one that parity forbids. r²SCAN misplaces the f levels of Pa, so the transitions from or to them are unreliable.", "The onsets share the error of HSE06's gap. In our three tests on gaps that end in an empty f level, HSE06 without spin–orbit coupling lay 0 to 1.1 eV above the measured optical gap.", "Coordinates of k are in the reciprocal axes of the conventional cell.", "The remaining notes are on the crystal's structure and ground state.", "Few compounds of Pa have been made, so a missing competing phase is likelier than usual.", "Where empty 5f levels set the gap, that in r²SCAN can be far narrower than a hybrid functional's, and we haven't tested it against measurement.", "With spin–orbit coupling a gap in r²SCAN is usually too narrow, so it needn't be nearer the real one than the gap without."], "caution": "Some of these results are doubtful; see the notes after them.", "values": {"refractive_index_at_long_wavelengths": 1.48, "electronic_permittivity": 2.18, "refractive_index_at_589_nm": 1.49, "birefringence_at_long_wavelengths": 0.002, "birefringence_at_589_nm": 0.002, "abbe_number": 64, "onset_of_direct_absorption_at_1_per_μm_eV": 6.88, "onset_above_band_gap_eV": 0.14, "onset_of_direct_absorption_at_10_per_μm_eV": 6.98, "direct_absorption_at_589_nm_per_μm": 0, "efficiency_of_an_ideal_solar_cell_0.5_μm_thick_by_direct_absorption_percent": 0.0}, "structure": {"cell": {"a": 5.965, "c": 12.114}, "sites": [["Rb", "2a", 0, 0, 0], ["K", "2b", 0, 0, 0.5], ["K", "2c", 0, 0.5, 0.25], ["Pa", "2d", 0, 0.5, 0.75], ["F", "16j", 0.212, 0.2828, 0.6445]], "relaxed_in": "r²SCAN", "starting_structure": "a calculated one from the Alexandria database"}, "ground_state": {"method": "r²SCAN", "program": "dft", "energy_above_hull_meV_per_atom": 6, "magnetic_order": "none"}, "notes_on_the_results": {"notes": ["Every transition is moved up by 1.70 eV, which makes the least direct gap 6.76 eV, as in HSE06. That is also its band gap, to within 0.02 eV.", "The transition across r²SCAN's least direct gap, at the zone-boundary point k = (0, 0, 1), is forbidden or nearly so: its Kane energy 2|p|²/m is under 0.01 eV. No transition at that point up to 3.0 eV higher has a mean Kane energy of 1 eV.", "The polarisations' onsets lie close together: their spread, from where one reaches 1 per μm to where all do, is 0.02 eV.", "Up to 14 eV, the mean ε₂, smoothed by 0.1 eV, has 5 peaks, of which the lowest in energy and the most prominent are 1.6 at 7.1 eV, 2.9 at 7.5 eV, 2.1 at 8.9 eV and 2.2 at 10.4 eV.", "Spin–orbit coupling, which is left out, narrows the least direct gap by 0.20 eV, and may move the onsets by as much."]}, "run_times": {"this_property": ["HSE06 single point with band energies (12 atoms, 32 k-points, bands at 5 k-points): 60 s on 16 vCPUs (Intel Xeon).", "r²SCAN single point with independent-particle optics (12 atoms, 75 k-points, 104 bands, k·p interpolation between the k-points): 49 s on 4 vCPUs (Intel Xeon).", "r²SCAN single point with independent-particle optics (12 atoms, 75 k-points, 1 k-point for the optics, 39 empty bands): 23 s on 4 vCPUs (Intel Xeon).", "Together these used 21 vCPU-minutes."]}}